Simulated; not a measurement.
{"formula": "Rb2CaPbF6", "space_group": "Fm-3m", "property": "relaxed structure and formation energy", "method": {"name": "r²SCAN", "program": "dft", "known_error": "On oxides and halides in our tests, it missed measured formation enthalpies by 0.07 eV per atom and volumes by 1% on average. Its competing phases and elements may have used any of our builds. Put on one zero, their energies agreed within 0.13 meV per atom in nine of ten, but about one magnetic run in fifty ended in another state."}, "notes": ["A learned potential took the relaxation's first steps, and DFT finished it. No distortion of lower symmetry was looked for, except any that an order of spins or orbitals brings, so the crystal may be unstable against one.", "The values with spin–orbit coupling rest on a further run, with no atom moved. All the others leave it out. In our tests on four compounds of Pb, formation energies lay 0.12 eV per atom below measured enthalpies on average without the coupling, and 0.03 below with it.", "The hull is built from a list of measured and predicted phases of these elements, in the same method. Most of those were relaxed by a learned potential and then loosely by DFT, which in a few left the potential's cell as it was.", "Without spin–orbit coupling, which lowers free atoms of Tl, Pb, Bi and Po, the cohesive energy is too high.", "The formation energy is relative to bcc Rb, fcc Ca, fcc Pb and F₂ molecules.", "Our list of phases has no other structure of this formula, so none was compared.", "Without spin–orbit coupling, the gap in r²SCAN of a halide of Tl or Pb is typically about 10% too narrow.", "With spin–orbit coupling a gap in r²SCAN is usually too narrow, so it needn't be nearer the real one than the gap without."], "values": {"formation_energy_eV_per_atom": -3.176, "energy_above_hull_meV_per_atom": 37, "cohesive_energy_eV_per_atom": 4.34, "band_gap_eV": 5.43, "gap_is_direct": false, "least_direct_gap_eV": 5.48, "density_g_per_cm3": 4.47, "volume_Å3_per_atom": 19.75, "magnetic_order": "none", "formation_energy_with_spin_orbit_eV_per_atom": -3.139, "band_gap_with_spin_orbit_eV": 4.9, "least_direct_gap_with_spin_orbit_eV": 4.9, "dimensions_of_bonding": 3, "is_polar": false, "nearest_neighbours_Å": {"Ca–F": 2.22, "Pb–F": 2.4, "Rb–F": 3.27}, "neighbours": {"Rb": "12 F at 3.27 Å [RbF₁₂ cuboctahedron]", "Ca": "6 F at 2.22 Å [CaF₆ octahedron]", "Pb": "6 F at 2.40 Å [PbF₆ octahedron]", "F": "1 Ca at 2.22 Å, 1 Pb at 2.40 Å and 4 Rb at 3.27 Å"}, "lowest_mixture_of_other_formulas": [{"formula": "RbCaF3", "space_group": "Pm-3m", "share_of_atoms": 0.5, "formation_energy_eV_per_atom": -3.72, "structure_is_from": "the Materials Project"}, {"formula": "RbPbF3", "space_group": "Pnma", "share_of_atoms": 0.5, "formation_energy_eV_per_atom": -2.706, "structure_is_by_analogy": true}], "energy_above_that_mixture_meV_per_atom": 37}, "structure": {"cell": {"a": 9.245}, "sites": [["Rb", "8c", 0.25, 0.25, 0.25], ["Ca", "4a", 0, 0, 0], ["Pb", "4b", 0.5, 0.5, 0.5], ["F", "24e", 0.2401, 0, 0]], "relaxed_in": "r²SCAN", "before_relaxation": {"source": "a calculated one from the Alexandria database", "space_group": "Fm-3m", "cell": {"a": 9.37}, "sites": [["Rb", "8c", 0.25, 0.25, 0.25], ["Ca", "4a", 0, 0, 0], ["Pb", "4b", 0.5, 0.5, 0.5], ["F", "24e", 0.2403, 0, 0]]}}, "notes_on_the_results": {"notes": ["Through its 6 F, Ca shares corners with 6 Pb. Through its 6 F, Pb shares corners with 6 Ca. That count leaves out Rb.", "No moments survive from a start with parallel spins.", "The band gap is indirect, from L to a point near k = (0.45, 0.01, 0.01). The least direct gap lies at L. Here k is in the reciprocal axes of the conventional cell."]}, "run_times": {"relaxation_and_ground_state": ["The learned potential PET-MAD, first guess at the structure, which DFT may not use (10 atoms): 13 s on 4 vCPUs (AMD EPYC).", "r²SCAN single point, 3 runs (10 atoms): from 5 s (3×3×3 k-mesh) to 11 s (4×4×4 k-mesh, spin-polarised) on 4 vCPUs (Intel Xeon), summing to 26 s.", "r²SCAN relaxation (10 atoms, 4×4×4 k-mesh, 4 steps): 14 s on 4 vCPUs (Intel Xeon).", "r²SCAN single point with band energies, 3 runs (10 atoms, 4×4×4 k-mesh): from 11 s (bands at 11 k-points) to 17 s (bands at 33 k-points) on 4 vCPUs (Intel Xeon), summing to 40 s.", "r²SCAN+SOC single point with band energies (10 atoms, 3×3×3 k-mesh, bands at 10 k-points): 10 s on 4 vCPUs (Intel Xeon).", "r²SCAN+SOC single point with band energies (10 atoms, 3×3×3 k-mesh, with a search for the band edges over many further k-points): 8 s on 16 vCPUs (Intel Xeon).", "Together these used 9.0 vCPU-minutes."]}}